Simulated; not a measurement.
{"formula": "ScMgHf", "space_group": "P4/nmm", "property": "relaxed structure and formation energy", "method": {"name": "r²SCAN", "program": "dft", "known_error": "On alloys and other crystals with few anions or none in our tests, it missed measured formation enthalpies by 0.05 eV per atom and volumes by 1.5% on average. Its competing phases and elements may have used any of our builds. Put on one zero, their energies agreed within 0.13 meV per atom in nine of ten, but about one magnetic run in fifty ended in another state."}, "notes": ["A learned potential took the relaxation's first steps, and DFT finished it. No distortion of lower symmetry was looked for, except any that an order of spins or orbitals brings, so the crystal may be unstable against one.", "The values with spin–orbit coupling rest on a further run, with no atom moved. All the others leave it out.", "The hull is built from a list of measured and predicted phases of these elements, in the same method. Most of those were relaxed by a learned potential and then loosely by DFT, which in a few left the potential's cell as it was.", "In our tests the cohesive energies of 22 transition metals missed by 0.4 eV per atom on average, and a compound carries its elements' errors in proportion.", "The states at the Fermi level are averaged over about 0.1 eV.", "The formation energy is relative to hcp Sc (ferromagnetic in r²SCAN, unlike the real metal; the moments lower that metal by about 40 meV per Sc atom), hcp Mg and hcp Hf.", "Our list of phases has no other structure of this formula, so none was compared."], "values": {"formation_energy_eV_per_atom": -0.011, "energy_above_hull_meV_per_atom": 15, "cohesive_energy_eV_per_atom": 4.04, "band_gap_eV": 0.0, "states_at_fermi_level_per_eV_per_atom": 0.71, "unenhanced_sommerfeld_coefficient_mJ_per_K2_per_mol_of_atoms": 1.68, "density_g_per_cm3": 5.97, "volume_Å3_per_atom": 22.96, "magnetic_order": "none", "formation_energy_with_spin_orbit_eV_per_atom": -0.014, "band_gap_with_spin_orbit_eV": 0.0, "states_at_fermi_level_with_spin_orbit_per_eV_per_atom": 0.71, "dimensions_of_bonding": 3, "is_polar": false, "nearest_neighbours_Å": {"Mg–Mg": 3.12, "Sc–Hf": 3.14}, "neighbours": {"Sc": "4 Hf at 3.14 Å, 4 Sc at 3.21 Å and 4 Mg at 3.25 Å [cuboctahedron]", "Mg": "8 Mg (4 at 3.12 and 4 at 3.21 Å) and 4 Sc at 3.25 Å [cuboctahedron]", "Hf": "4 Sc at 3.14 Å and 8 Hf (4 at 3.19 and 4 at 3.21 Å) [cuboctahedron]"}, "lowest_mixture_of_other_formulas": [{"formula": "ScMg", "space_group": "Pm-3m", "share_of_atoms": 0.6, "formation_energy_eV_per_atom": -0.039, "structure_is_from": "the Materials Project"}, {"formula": "ScHf15", "space_group": "P-6m2", "share_of_atoms": 0.356, "formation_energy_eV_per_atom": -0.004, "structure_is_by_analogy": true}, {"formula": "ScMg3", "space_group": "P6_3/mmc", "share_of_atoms": 0.044, "formation_energy_eV_per_atom": -0.033, "structure_is_from": "the Materials Project"}], "energy_above_that_mixture_meV_per_atom": 15}, "structure": {"origin_choice": 2, "cell": {"a": 3.207, "c": 13.391}, "sites": [["Sc", "2c", 0.25, 0.25, 0.2462], ["Mg", "2c", 0.25, 0.25, 0.5799], ["Hf", "2c", 0.25, 0.25, 0.9164]], "relaxed_in": "r²SCAN", "before_relaxation": {"source": "a calculated one from the Alexandria database", "space_group": "P4/nmm", "origin_choice": 2, "cell": {"a": 3.206, "c": 13.398}, "sites": [["Sc", "2c", 0.25, 0.25, 0.2456], ["Mg", "2c", 0.25, 0.25, 0.5809], ["Hf", "2c", 0.25, 0.25, 0.9165]]}}, "notes_on_the_results": {"notes": ["No lower state came from starting with parallel or opposed spins."]}, "run_times": {"relaxation_and_ground_state": ["The learned potential PET-MAD, first guess at the structure, which DFT may not use (6 atoms): 12 s on 4 vCPUs (Intel Xeon).", "r²SCAN single point, 10 runs: from 8 s (6 atoms, 256 k-points, light settings) to 35 s (12 atoms, 128 k-points, spin-polarised, light settings) on 4 vCPUs (AMD EPYC), summing to 3.0 min.", "r²SCAN single point (12 atoms, 128 k-points, spin-polarised, light settings): 16 s on 16 vCPUs (AMD EPYC).", "r²SCAN relaxation (6 atoms, 256 k-points, 5 steps): 18 s on 4 vCPUs (AMD EPYC).", "r²SCAN single point with band energies (6 atoms, 288 k-points, bands at 169 k-points): 17 s on 4 vCPUs (AMD EPYC).", "r²SCAN single point with density of states (6 atoms, 243 k-points, 1,944-point k-mesh for the density of states): 15 s on 4 vCPUs (AMD EPYC).", "r²SCAN+SOC single point with density of states (6 atoms, 243 k-points, 1,944-point k-mesh for the density of states): 20 s on 16 vCPUs (AMD EPYC).", "Together these used 26 vCPU-minutes."]}}